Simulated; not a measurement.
{"series": "The residual resistivity of amorphous Ru–Si–N with Ru:Si about 4:1", "what_changes": "the share of N", "about": "These values are gathered from the members' own records, and the series may have further members that aren't given here. A pair of members is compared in the methods that have both. The methods disagree on it if two put it in opposite orders, each by more than any stated margin, and it's otherwise too close to tell if one is within that margin. Signs are counted likewise. A percentage is null where the mean size is within the margin. Agreement between methods doesn't show that they're right.", "quantities": [{"quantity": "the residual resistivity, in µΩ·cm", "methods_and_checks": ["The Kubo–Greenwood formula on plane-wave DFT in VASP, with our own extrapolation from an added scattering rate η to none, in three glasses of about 140 atoms that a learned potential quenched, with their atoms at rest after relaxations by a learned potential and then PBEsol. The cells' scatter leaves a value unsure by several per cent or more, in all the methods alike, so close members' order is unsure. We haven't tested the size of the glass's cell, or the speed of its quench. This method missed its lab check on glasses. r²SCAN (or PBEsol, for one with moments) was off by a factor of 1.5 on average, where our limit for passing is 1.35, against the measured resistivities of 14 amorphous alloys of transition metals with Si, Al or N. It was too low for 12 of them, and sevenfold too low for the richest in Si. It also put two of Ti with Si in the wrong order, among three pairs that differ only in composition. All were of two elements, only one had N, and none had Cu, Ru, Rh, Ir, B, C, O or two transition metals."], "members": [{"member": "10.0 at.% N", "note": "Its Si atoms have on average 0.0 N within 2.2 Å. So fast a quench keeps much of the melt's chemical order, and a real film may have more such bonds, and another resistivity.", "r²SCAN": 141.0, "PBEsol": 135.0, "LDA": 135.0}, {"member": "40.0 at.% N", "note": "Up to 8 of a cell's light atoms ended within 1.6 Å of another, and so are bonded to each other. Its Si atoms have on average 2.1 N within 2.2 Å. So fast a quench keeps much of the melt's chemical order, and a real film may have more such bonds, and another resistivity. A relaxation stopped early, with forces of up to 0.51 eV/Å and pressures of up to 0.1 GPa.", "r²SCAN": 257.0, "PBEsol": 241.0, "LDA": 240.0}], "agreement": {"margin": 10.0, "all methods": {"on_each_member's_sign": {"agree": 2, "disagree": 0}, "on_each_pair's_order": {"agree": 1, "disagree": 0}}, "PBEsol against r²SCAN": {"on_each_member's_sign": {"agree": 2, "disagree": 0}, "on_each_pair's_order": {"agree": 1, "disagree": 0}, "mean_difference": -11.0, "mean_absolute_difference_as_percent_of_the_mean_size": 5.5, "mean_absolute_difference_in_changes_between_members_as_percent_of_their_mean_size": 8.6}, "LDA against r²SCAN": {"on_each_member's_sign": {"agree": 2, "disagree": 0}, "on_each_pair's_order": {"agree": 1, "disagree": 0}, "mean_difference": -11.5, "mean_absolute_difference_as_percent_of_the_mean_size": 5.8, "mean_absolute_difference_in_changes_between_members_as_percent_of_their_mean_size": 9.5}}}]}